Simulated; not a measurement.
{"material": "amorphous SiO₂/largely crystalline HfO₂ with an oxide layer of 50% Ce and 50% Mg", "family": "dipole layers between amorphous silica and largely crystalline hafnia", "design": {"dopant": "Ce", "codopant": "Mg", "share": 50}, "added_cations_1e14_per_cm2": {"Ce": 3.63, "Mg": 3.63}, "method": "Learned potentials made this structure. NEP89 quenched the two films, and PET-MAD relaxed them, and then, with every mass set to 25 u, melted the middle of the stack at 5000 K, held it at 3200 K for 4.5 ps, cooled it to 1400 K in 9 ps and then to 100 K, and relaxed it. r²SCAN at 500 eV (PAW, Γ point, dipole correction) then relaxed it for up to 12 steps, towards 0.12 eV/Å. Atoms tagged 0 stayed where the potentials put them, and those tagged 2 moved as one body. The undoped stacks' and crystalline oxides' values were calculated beforehand in the DFT code, with the same PAW files. A threshold shift is the vacuum step of a blank, which is the same stack with a layer of HfO₂, less this stack's.", "check_against_measurements": "This method missed its check: for six elements, differences between mean shifts were 0.32 V off, where 0.25 was allowed and predicting no change gives 0.44. That supports a large change's direction, and not its size. The other quantities are unchecked. No measured shift was compared for Ce.", "limits": "There is no silicon channel, gate metal or fixed charge, and the layer was put at the interface by hand. The potentials have no explicit long-range electrostatics. PET-MAD's energies favour large dipoles more than r²SCAN's do, so it probably exaggerates differences between layers. The slab's free faces can set its gap. The melt's height is fixed by an assumed volume for each oxide, which the added thickness mostly repeats.", "note": "This is one small glass. Its step scatters from glass to glass by 0.6 to 1.2 V, depending on the layer, so only the mean of many is a prediction. A state's shares are as the DFT code divides it among the atoms, and another division would give other shares.", "zero_of_the_shifts": "The blank only adds HfO₂ to HfO₂, which should shift nothing, yet its vacuum step lies 0.26 ± 0.05 V from that of the stack with no layer, for an unknown cause. So the zero of these shifts is unsure by about that much, and those from the blank were mostly more negative than the measured ones.", "threshold_shift_of_all_cells_V": {"mean": -0.422, "standard_error": 0.064, "cells": 125, "mean_from_the_stack_with_no_layer": -0.147}, "r2SCAN": {"vacuum_step_hafnia_less_silica_eV": -1.286, "slab_gap_eV": 0.989, "highest_filled_state_shares": {"Si": 0.04, "O": 0.94, "Hf": 0.0, "Ce": 0.0, "Mg": 0.01}, "lowest_empty_state_shares": {"Si": 0.0, "O": 0.03, "Hf": 0.0, "Ce": 0.97, "Mg": 0.0}, "threshold_shift_V": 0.665, "largest_force_left_eV_per_angstrom": 0.313, "dopants": {"Ce": {"effective_coordination_number": 4.87, "oxygen_bond_angstrom": 2.222, "share_of_its_oxygens_on_Si": 0.52, "share_of_its_oxygens_on_Hf": 0.52}, "Mg": {"effective_coordination_number": 3.87, "oxygen_bond_angstrom": 2.001, "share_of_its_oxygens_on_Si": 0.67, "share_of_its_oxygens_on_Hf": 0.33}}, "Si_O_Si_bridges": 39, "oxygens_on_one_Si": 18, "O_O_bonds": 0}, "structure_from_the_learned_potentials": {"cell_angstrom": [10.5, 10.5, 29.0], "elements": "Si O O Si Si O O O O Si O O O Si O Si O Si O O O O Si O Si Si Si Si O O Si O O O Si Si Si Si O O O O Si O O O Si O O O O O O O O Si O O O O O O O O O Si O Si O Si O Si O O O Hf O O Hf O Hf Hf Hf O O Hf Hf O Hf O O O Hf O Hf O O O O O Hf Hf O O Hf O Hf O O O O O O Hf Hf O O Hf O O O O O Hf O Hf O O O Hf O Hf O O O Hf Hf O O Hf O O O O O O O O Ce O O Ce O Mg Mg O O Mg O Ce O O Ce Mg", "tags": "01111010111010101101110001110011001101001000010100111111110111100010000121221121212121122221121111212221221111211112212212112222221221121211212111111111111111111111", "positions_angstrom": [[6.169, 8.598, 8.662], [9.77, 9.92, 16.04], [9.942, 3.262, 9.706], [7.267, 2.52, 13.863], [7.901, 5.925, 12.016], [3.147, 6.063, 6.903], [6.052, 9.087, 12.919], [7.966, 6.501, 6.159], [5.618, 8.353, 10.132], [2.655, 8.283, 15.122], [6.079, 3.446, 13.303], [3.481, 0.656, 8.322], [6.198, 5.684, 11.918], [1.668, 5.991, 7.593], [6.104, 8.212, 15.493], [1.436, 3.488, 6.294], [1.018, 10.455, 11.404], [1.275, 1.31, 12.291], [7.749, 8.847, 8.853], [3.019, 4.444, 16.182], [4.973, 1.338, 10.363], [3.396, 6.428, 11.297], [9.06, 3.06, 6.639], [9.16, 4.525, 7.284], [2.323, 1.757, 8.51], [10.319, 3.963, 11.12], [5.17, 4.596, 12.647], [1.917, 6.443, 10.735], [2.502, 4.258, 5.281], [5.231, 5.897, 5.503], [8.784, 7.823, 9.574], [8.639, 3.367, 13.913], [0.892, 1.212, 9.032], [1.892, 6.64, 9.073], [5.348, 9.189, 14.405], [9.772, 3.71, 15.044], [6.396, 6.218, 6.647], [0.242, 9.032, 11.464], [6.425, 4.864, 7.584], [9.197, 1.808, 7.673], [8.139, 7.124, 10.904], [5.918, 7.503, 7.502], [6.14, 3.351, 7.007], [2.119, 2.193, 6.958], [5.834, 2.175, 8.076], [2.913, 2.803, 9.609], [3.899, 4.96, 5.93], [2.328, 9.538, 16.148], [10.445, 3.09, 5.699], [4.702, 3.563, 6.258], [6.758, 2.205, 15.367], [2.856, 1.684, 12.038], [1.183, 7.728, 11.49], [0.384, 2.658, 11.98], [0.965, 5.112, 11.016], [3.795, 2.396, 10.924], [4.35, 3.773, 11.531], [8.859, 0.878, 10.163], [7.493, 2.953, 6.124], [4.33, 5.284, 13.876], [8.909, 4.708, 11.595], [9.923, 8.844, 10.059], [2.508, 1.833, 15.869], [9.209, 6.753, 8.49], [0.376, 6.528, 6.672], [5.028, 0.92, 8.741], [7.45, 1.214, 12.916], [9.854, 1.72, 9.155], [5.696, 10.062, 8.241], [9.309, 6.097, 7.042], [1.32, 4.409, 7.653], [4.068, 5.487, 15.521], [7.637, 9.969, 21.902], [3.801, 8.704, 14.029], [2.383, 2.234, 23.667], [5.887, 3.605, 22.192], [9.967, 2.226, 15.764], [9.385, 7.184, 15.781], [4.139, 6.188, 23.295], [2.409, 8.561, 20.06], [2.387, 3.604, 22.194], [9.462, 9.768, 18.145], [9.386, 8.855, 22.195], [5.881, 3.319, 20.077], [5.889, 5.043, 23.718], [7.661, 1.837, 19.628], [0.635, 7.175, 19.578], [7.635, 7.443, 21.71], [0.639, 6.19, 23.295], [0.634, 7.442, 21.71], [9.386, 7.485, 23.668], [5.935, 8.54, 19.962], [2.421, 9.754, 18.326], [5.888, 10.293, 23.717], [2.371, 4.584, 18.246], [2.425, 0.758, 19.779], [5.194, 0.059, 15.283], [9.38, 3.308, 20.05], [2.384, 7.483, 23.67], [4.09, 0.575, 17.848], [2.386, 8.854, 22.196], [7.638, 6.19, 23.294], [4.131, 7.442, 21.711], [7.772, 0.58, 17.794], [0.637, 0.941, 23.292], [0.637, 9.968, 21.904], [0.686, 1.917, 19.572], [5.942, 6.041, 19.912], [2.473, 3.313, 19.95], [7.591, 5.798, 18.023], [0.633, 2.192, 21.708], [0.68, 5.799, 17.771], [8.061, 6.4, 13.531], [9.414, 4.561, 18.342], [7.653, 7.232, 19.602], [9.387, 10.293, 23.718], [4.13, 2.192, 21.709], [5.891, 4.631, 18.439], [0.638, 4.719, 21.905], [2.387, 10.292, 23.719], [9.426, 6.036, 19.742], [5.884, 2.235, 23.663], [2.29, 6.028, 19.773], [4.135, 7.153, 19.641], [2.39, 5.042, 23.72], [4.137, 0.941, 23.293], [9.384, 2.235, 23.664], [4.137, 4.718, 21.904], [5.884, 7.484, 23.666], [9.387, 3.606, 22.192], [0.678, 8.561, 18.146], [7.638, 0.941, 23.291], [4.136, 9.968, 21.905], [9.352, 8.582, 20.016], [4.386, 3.128, 18.001], [5.886, 8.856, 22.194], [4.193, 1.869, 19.586], [7.632, 2.194, 21.708], [7.634, 3.218, 18.147], [0.815, 0.701, 15.737], [9.388, 5.043, 23.718], [7.791, 8.453, 17.941], [7.638, 4.72, 21.902], [4.143, 5.659, 18.271], [1.221, 7.803, 14.592], [0.763, 0.598, 17.88], [3.317, 6.923, 15.791], [0.475, 4.61, 14.623], [5.901, 9.703, 17.852], [5.928, 0.768, 19.659], [1.007, 0.805, 13.788], [4.407, 2.069, 15.939], [9.448, 0.761, 19.655], [8.172, 2.087, 16.606], [9.919, 8.604, 14.515], [5.569, 5.182, 16.172], [9.58, 9.152, 12.621], [0.66, 6.201, 15.7], [8.934, 4.451, 16.269], [7.548, 6.468, 15.703], [4.065, 8.467, 18.09], [0.613, 3.329, 18.146], [7.645, 10.184, 11.526], [4.909, 7.543, 11.665]]}, "structure_after_r2SCAN": {"cell_angstrom": [10.5, 10.5, 29.0], "elements": "Si O O Si Si O O O O Si O O O Si O Si O Si O O O O Si O Si Si Si Si O O Si O O O Si Si Si Si O O O O Si O O O Si O O O O O O O O Si O O O O O O O O O Si O Si O Si O Si O O O Hf O O Hf O Hf Hf Hf O O Hf Hf O Hf O O O Hf O Hf O O O O O Hf Hf O O Hf O Hf O O O O O O Hf Hf O O Hf O O O O O Hf O Hf O O O Hf O Hf O O O Hf Hf O O Hf O O O O O O O O Ce O O Ce O Mg Mg O O Mg O Ce O O Ce Mg", "tags": "01111010111010101101110001110011001101001000010100111111110111100010000121221121212121122221121111212221221111211112212212112222221221121211212111111111111111111111", "positions_angstrom": [[6.169, 8.598, 8.662], [10.146, 9.475, 15.802], [9.959, 3.253, 9.72], [7.498, 2.295, 13.768], [8.206, 5.988, 12.024], [3.147, 6.063, 6.903], [6.392, 8.804, 12.784], [7.966, 6.501, 6.159], [5.671, 8.338, 10.147], [2.977, 7.854, 14.881], [6.304, 3.188, 13.165], [3.481, 0.656, 8.322], [6.57, 5.584, 12.003], [1.668, 5.991, 7.593], [6.464, 8.135, 15.43], [1.436, 3.488, 6.294], [1.279, 10.416, 11.264], [1.502, 1.262, 12.191], [7.749, 8.847, 8.853], [3.538, 3.996, 15.955], [5.034, 1.309, 10.34], [3.5, 6.41, 11.236], [9.06, 3.06, 6.639], [9.16, 4.525, 7.284], [2.323, 1.757, 8.51], [10.491, 3.906, 11.108], [5.517, 4.44, 12.532], [2.023, 6.391, 10.702], [2.502, 4.258, 5.281], [5.231, 5.897, 5.503], [8.859, 7.867, 9.518], [8.875, 3.132, 13.796], [0.892, 1.212, 9.032], [1.892, 6.64, 9.073], [5.664, 8.914, 14.241], [10.11, 3.338, 14.87], [6.396, 6.218, 6.647], [0.419, 9.043, 11.316], [6.425, 4.864, 7.584], [9.197, 1.808, 7.673], [8.304, 7.195, 10.899], [5.918, 7.503, 7.502], [6.14, 3.351, 7.007], [2.119, 2.193, 6.958], [5.834, 2.175, 8.076], [2.97, 2.817, 9.576], [3.899, 4.96, 5.93], [2.721, 9.141, 15.868], [10.445, 3.09, 5.699], [4.702, 3.563, 6.258], [7.018, 1.943, 15.274], [3.045, 1.773, 12.003], [1.232, 7.669, 11.402], [0.526, 2.546, 11.904], [1.172, 5.005, 10.989], [3.937, 2.445, 10.84], [4.665, 3.787, 11.335], [8.895, 0.846, 10.148], [7.493, 2.953, 6.124], [4.624, 5.084, 13.718], [9.166, 4.744, 11.635], [10.012, 8.903, 9.946], [2.736, 1.461, 16.029], [9.209, 6.753, 8.49], [0.376, 6.528, 6.672], [5.028, 0.92, 8.741], [7.659, 0.961, 12.869], [9.854, 1.72, 9.155], [5.696, 10.062, 8.241], [9.309, 6.097, 7.042], [1.32, 4.409, 7.653], [4.476, 5.173, 15.362], [8.143, 9.405, 21.666], [4.202, 8.192, 13.811], [2.889, 1.669, 23.431], [6.394, 3.041, 21.956], [10.255, 1.829, 15.555], [9.871, 6.799, 15.739], [4.645, 5.624, 23.059], [2.878, 8.022, 19.812], [2.893, 3.039, 21.958], [9.93, 9.225, 17.918], [9.892, 8.291, 21.959], [6.382, 2.778, 19.844], [6.396, 4.479, 23.482], [8.159, 1.31, 19.403], [1.128, 6.648, 19.331], [8.142, 6.879, 21.474], [1.145, 5.626, 23.059], [1.14, 6.878, 21.474], [9.893, 6.92, 23.432], [6.424, 8.006, 19.733], [2.884, 9.243, 18.067], [6.395, 9.729, 23.481], [2.84, 4.062, 18.039], [2.9, 0.219, 19.522], [5.313, -0.112, 14.747], [9.86, 2.746, 19.822], [2.89, 6.919, 23.434], [4.569, 0.07, 17.589], [2.892, 8.29, 21.96], [8.145, 5.626, 23.058], [4.638, 6.878, 21.475], [8.23, 0.038, 17.597], [1.143, 0.376, 23.056], [1.143, 9.404, 21.668], [1.146, 1.376, 19.347], [6.41, 5.503, 19.724], [2.98, 2.767, 19.707], [8.044, 5.277, 17.856], [1.139, 1.627, 21.472], [1.182, 5.281, 17.557], [8.55, 6.587, 13.468], [9.902, 4.034, 18.124], [8.135, 6.687, 19.394], [9.893, 9.729, 23.482], [4.636, 1.627, 21.473], [6.374, 4.104, 18.262], [1.145, 4.155, 21.669], [2.894, 9.728, 23.483], [9.92, 5.495, 19.52], [6.39, 1.671, 23.427], [2.772, 5.482, 19.56], [4.599, 6.622, 19.413], [2.896, 4.478, 23.484], [4.644, 0.377, 23.057], [9.89, 1.671, 23.428], [4.643, 4.154, 21.668], [6.391, 6.92, 23.43], [9.893, 3.041, 21.956], [1.164, 8.03, 17.881], [8.144, 0.377, 23.055], [4.642, 9.403, 21.669], [9.842, 8.031, 19.757], [4.902, 2.624, 17.763], [6.392, 8.291, 21.958], [4.663, 1.344, 19.34], [8.139, 1.63, 21.472], [8.136, 2.694, 17.91], [1.142, 0.304, 15.554], [9.894, 4.479, 23.482], [8.219, 7.888, 17.696], [8.144, 4.156, 21.666], [4.625, 5.134, 18.059], [1.559, 7.388, 14.314], [1.154, 0.056, 17.684], [3.575, 6.519, 15.661], [0.852, 4.168, 14.404], [6.351, 9.21, 17.712], [6.398, 0.245, 19.447], [1.379, 0.656, 13.662], [4.622, 1.721, 15.679], [9.912, 0.203, 19.457], [8.504, 1.501, 16.37], [10.172, 8.088, 14.216], [6.018, 5.012, 15.927], [9.788, 9.162, 12.498], [1.088, 5.753, 15.512], [9.394, 4.157, 16.099], [8.0, 6.226, 15.712], [4.523, 7.956, 17.872], [1.086, 2.811, 17.944], [7.836, 9.983, 11.454], [4.947, 7.541, 11.705]]}, "run_times": ["melt and quench of 2 cells with the learned potential PET-MAD, 64 runs (164 atoms): 2,116 to 5,305 s each on 4 vCPUs (AMD EPYC, Intel Xeon).", "r²SCAN relaxation, 128 runs (164 atoms): 418 to 20,547 s each on 16 vCPUs (AMD EPYC, Intel Xeon).", "HSE06 single point, 4 runs (164 atoms): 503 to 865 s each on 16 vCPUs (AMD EPYC, Intel Xeon)."]}